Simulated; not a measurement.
{"subject": "A step of wet etching: the Si–N bond of Si(OSi(OH)₃)(OH)₂–NHSiH₃, attacked in water by HF₂⁻ with NH₄⁺, with 3 further water molecules", "context": "The cluster is a free molecule that stands for one site of nitride with silica on it, with no lattice to hold it. The etchant is met in buffered HF. Clusters and etchants are crossed systematically, so this needn't be a workable etch, and one step's rate isn't a film's etch rate.", "cluster_smiles": "O[Si](O)(O)O[Si:1](O)(O)[NH:2][SiH3]", "etchant_smiles": "[F-:3].F.[NH4+]", "numbered_atoms": "1 is the centre, 2 leaves it, and 3 or an atom like it attacks. Protons on N, O, S and halogens are free to move, so the names are of the starting forms.", "total_charge": 0, "method": {"search": "A learned potential (OrbMol-v2), with a correction for the solvent that we fitted to DFT, searched at random for the complexes, intermediates and saddles, with protons passing directly or by way of the other molecules. It kept only paths on which the named etchant breaks the named bond, though a water may bind the centre too, and which leave the cluster's other bonds whole. So an attack by another of the molecules, on another bond or on a capping group may be faster. Most of that search ran on a quicker network that we taught to copy the potential, which then refined the lowest. All structures are closed shells, so no path by way of radicals, or of the solid's own electrons and holes, was searched.", "structures_and_vibrations": "B3LYP-D4 in PySCF, in a C-PCM continuum of water with SMD's radii (but at least 2 Å for metals), then converged the lowest candidates, followed each saddle downhill to both its ends by relaxations in short steps, and gave the vibrations, by differences of its forces. Its basis is def2-SVP on H to F, and def2-TZVP on heavier atoms without the main groups' f functions, with diffuse functions on N, chalcogens and halogens. Every structure, vibration and energy here is from DFT or beyond. ", "energies": "Final energies are single points by PySCF, in the def2-TZVPD basis with density fitting, in SMD's continuum of water at 25 °C, with SMD18's radii for Br and I and at least 2 Å for each metal. Elements past Kr have def2's scalar-relativistic core potentials, and there is no other relativity, no spin–orbit coupling and no counterpoise correction. The second continuum is C-PCM, with 1.2 times the van der Waals radii (1.32 Å for H, and at least 2.4 Å for metals) and no surface tensions. The values in a vacuum are on the same structures. There most ions with two or more negative charges don't bind their last electrons, which only the basis holds in. CCSD(T) is a composite estimate of its basis limit in a vacuum, with ωB97M-V's solvation energy added: Hartree–Fock in quadruple zeta, MP2's correlation extrapolated from triple and quadruple zeta (both by PySCF), and Psi4's DLPNO-CCSD(T) less its local MP2 in triple zeta, with its normal cut-offs, but for a tight one on pairs and looser ones on triples. The bases are jun-cc-pV(n+d)Z for H, B to F and Al to Cl, cc-pwCVnZ for the d block, and aug-cc-pwCVnZ less its highest diffuse shell for the heavier p block, with core potentials from Cu on. The d block's outer cores and the heavier p block's d shells are correlated, and other cores are frozen. On 14 small reactions of ours, the local approximation was 0.014 eV (0.6% of their mean size) from canonical CCSD(T) on average, and at most 0.04 eV (3%), and bound every complex a little too weakly.", "charges_and_bond_orders": "Charges, Wiberg's bond orders (both in intrinsic atomic orbitals) and frontier levels are ωB97M-V's in SMD. Atoms are numbered by their lines in that point's own structure, and angles are in degrees.", "free_energies": "A free energy adds to each method's energy the zero-point and thermal terms of a rigid rotor and harmonic oscillator, with Grimme's free-rotor entropy for soft modes, at 1 mol/L. Each state is the lowest arrangement that was found for it, with no symmetry number or entropy of conformers, so values are for one bond. Changes of conformer and of hydrogen bonds, the moves of protons away from an intermediate's centre or within the reactants' and products' complexes, and a metal's uptake of water are all taken to be fast.", "barriers_and_rates": "The barrier is the largest rise in free energy along the path, from the separate reactants, their complex, or any intermediate that is reached before that rise's top. B3LYP-D4, with estimated thermal terms, judges which minima off the path are so reached. But where such a minimum seemed deep enough to raise the barrier, and its way in lay within about 30 kJ/mol of that top, ωB97M-V at 25 °C settles it for all methods. Every method's barrier is along the path that is lowest by ωB97M-V, which needn't be its own lowest. Rates are Eyring's, with no tunnelling or recrossing. The continuum is that of pure water at 25 °C at every temperature, which is a rough stand-in for a hot or concentrated bath, and its own entropy is counted in the energy. Bringing molecules together costs a gas's entropy here, so a barrier from the separate reactants probably grows too fast with temperature, by roughly 15 kJ/mol in 100 K, and these rates give no reliable activation energy."}, "known_errors": "These calculations missed their check against measurements, in every method. On 31 measured rates of molecules in water, ωB97M-V's barriers are 13 kJ/mol (17%) off on average, which is over a hundredfold in rate. It orders 49 of 53 clearly different pairs of molecules' rates rightly, but its differences are about as far off as the measured ones are large. Against 19 etch rates of Si, Ge and their compounds, each taken as one site's barrier, it's 27 kJ/mol (30%) off, and orders only 16 of 21 clear pairs rightly, so it doesn't predict selectivities. Its 22 activation energies are 30 kJ/mol (51%) too low on average. No molecule tested an oxidation, fluoride's attack on Si, or any bond of Si or Ge but Si–O, and nothing tested HfO₂, ZrO₂, a low-k film or any III–V compound but AlN. For Si–N bonds, ωB97M-V's barriers are 38 kJ/mol (40%) too low on average against six etch rates of silicon nitride, and they wrongly make it faster than silica in dilute HF. In our own tests, three new searches in place of the one, with an earlier and less thorough way of following them up, moved 102 barriers by 4 kJ/mol (6%) on average, 13 of them by over 10, and by at most 26. Converging and vibrating the structures again in a triple-zeta basis on every atom moved 21 smaller cases' barriers by 1.2 kJ/mol (1.4%) on average, and by at most 4. The forces leave out the grid's response. Adding it, on a finer grid, moved 34 structures' free energies by 0.3 kJ/mol on average (0.4% of a typical barrier), and by at most 3.", "separate_reactants": {"about": "The zero of every level is the cluster alone at 1 mol/L, and the etchant together with its waters at 1 mol/L, each in the continuum. That leaves out the coming together of HF₂⁻ and NH₄⁺ from a dilute bath, whose free energy is +11 kJ/mol by ωB97M-V at 1 mol/L, from three waters round each.", "cluster": {"centre": "Si6", "centre's_charge": 1.92, "centre's_neighbours": [{"atoms": "Si6–N9", "group": "NH(Si), which leaves", "length_ang": 1.702, "bond_order": 0.79, "charge": -1.21, "hydrogen_bonds_accepted": 0}, {"atoms": "Si6–O5", "group": "O(Si)", "length_ang": 1.635, "bond_order": 0.68, "charge": -1.02, "hydrogen_bonds_accepted": 0, "angle_from_the_leaving_atom": 104}, {"atoms": "Si6–O7", "group": "OH", "length_ang": 1.637, "bond_order": 0.76, "charge": -0.91, "hydrogen_bonds_accepted": 0, "angle_from_the_leaving_atom": 115}, {"atoms": "Si6–O8", "group": "OH", "length_ang": 1.64, "bond_order": 0.75, "charge": -0.91, "hydrogen_bonds_accepted": 0, "angle_from_the_leaving_atom": 115}], "highest_filled_eV": -9.941, "lowest_empty_eV": 0.56, "imaginary_modes_counted_as_real_per_cm": ["16i"]}, "etchant_with_its_waters": {"molecules": "HF₂⁻ + NH₄⁺ + 3 H₂O", "highest_filled_eV": -11.541}}, "mechanism": "associative: the centre takes a new group, and the bond breaks afterwards", "lowest_path_found": [{"point": "the reactants' complex", "molecules": "Si₃H₉NO₆ + HF₂⁻ + NH₄⁺ + 3 H₂O", "free_energy_at_25_C_kJ_per_mol": {"ωB97M-V": 10.9, "PBE0-D3(BJ)": 3.0, "r²SCAN-D4": 0.5, "LC-ωPBE-D3(BJ)": 11.5, "ωB97M-V in C-PCM": 8.1}, "energy_without_thermal_terms_by_ωB97M-V_kJ_per_mol": -67.2, "centre": "Si6", "centre's_charge": 1.9, "centre's_neighbours": [{"atoms": "Si6–N9", "group": "NH(Si), which leaves", "length_ang": 1.726, "bond_order": 0.74, "charge": -1.2, "hydrogen_bonds_accepted": 1}, {"atoms": "Si6–O5", "group": "O(Si)", "length_ang": 1.631, "bond_order": 0.69, "charge": -1.02, "hydrogen_bonds_accepted": 0, "angle_from_the_leaving_atom": 111}, {"atoms": "Si6–O7", "group": "OH", "length_ang": 1.633, "bond_order": 0.77, "charge": -0.94, "hydrogen_bonds_accepted": 0, "angle_from_the_leaving_atom": 108}, {"atoms": "Si6–O8", "group": "OH", "length_ang": 1.629, "bond_order": 0.78, "charge": -0.94, "hydrogen_bonds_accepted": 0, "angle_from_the_leaving_atom": 108}]}, {"point": "saddle 1", "what": "Between the two ends of its descents, Si6–F12 forms.", "unstable_mode_per_cm": "172i", "that_mode_mostly_changes": ["Si6–F12"], "free_energy_at_25_C_kJ_per_mol": {"ωB97M-V": 43.0, "PBE0-D3(BJ)": 40.9, "r²SCAN-D4": 31.2, "LC-ωPBE-D3(BJ)": 44.1, "ωB97M-V in C-PCM": 47.9}, "energy_without_thermal_terms_by_ωB97M-V_kJ_per_mol": -47.9, "centre": "Si6", "centre's_charge": 1.9, "centre's_neighbours": [{"atoms": "Si6–N9", "group": "NH₂(Si), which leaves", "length_ang": 1.867, "bond_order": 0.51, "charge": -0.96, "hydrogen_bonds_accepted": 0}, {"atoms": "Si6–O5", "group": "O(Si)", "length_ang": 1.617, "bond_order": 0.73, "charge": -1.02, "hydrogen_bonds_accepted": 0, "angle_from_the_leaving_atom": 98}, {"atoms": "Si6–O7", "group": "OH", "length_ang": 1.613, "bond_order": 0.82, "charge": -0.94, "hydrogen_bonds_accepted": 0, "angle_from_the_leaving_atom": 101}, {"atoms": "Si6–O8", "group": "OH", "length_ang": 1.631, "bond_order": 0.78, "charge": -0.9, "hydrogen_bonds_accepted": 0, "angle_from_the_leaving_atom": 95}, {"atoms": "Si6–F12", "group": "F", "length_ang": 2.384, "bond_order": 0.16, "charge": -0.67, "hydrogen_bonds_accepted": 2, "angle_from_the_leaving_atom": 171}]}, {"point": "intermediate 1", "what": "an adduct", "molecules": "Si₃H₁₀NO₆F + F⁻ + NH₄⁺ + 3 H₂O", "free_energy_at_25_C_kJ_per_mol": {"ωB97M-V": -7.0, "PBE0-D3(BJ)": -5.4, "r²SCAN-D4": -14.5, "LC-ωPBE-D3(BJ)": -4.2, "ωB97M-V in C-PCM": -2.9}, "energy_without_thermal_terms_by_ωB97M-V_kJ_per_mol": -100.7, "centre": "Si6", "centre's_charge": 1.9, "centre's_neighbours": [{"atoms": "Si6–N9", "group": "NH₂(Si), which leaves", "length_ang": 2.027, "bond_order": 0.39, "charge": -0.93, "hydrogen_bonds_accepted": 0}, {"atoms": "Si6–O5", "group": "O(Si)", "length_ang": 1.644, "bond_order": 0.68, "charge": -1.02, "hydrogen_bonds_accepted": 0, "angle_from_the_leaving_atom": 91}, {"atoms": "Si6–O7", "group": "OH", "length_ang": 1.655, "bond_order": 0.73, "charge": -0.91, "hydrogen_bonds_accepted": 1, "angle_from_the_leaving_atom": 91}, {"atoms": "Si6–O8", "group": "OH", "length_ang": 1.665, "bond_order": 0.72, "charge": -0.9, "hydrogen_bonds_accepted": 0, "angle_from_the_leaving_atom": 84}, {"atoms": "Si6–F11", "group": "F", "length_ang": 1.714, "bond_order": 0.49, "charge": -0.61, "hydrogen_bonds_accepted": 1, "angle_from_the_leaving_atom": 175}]}, {"point": "saddle 2", "what": "Between the two ends of its descents, Si6–N9 breaks.", "unstable_mode_per_cm": "178i", "that_mode_mostly_changes": ["Si6–N9"], "free_energy_at_25_C_kJ_per_mol": {"ωB97M-V": -4.6, "PBE0-D3(BJ)": -1.3, "r²SCAN-D4": -13.2, "LC-ωPBE-D3(BJ)": 2.5, "ωB97M-V in C-PCM": -3.9}, "energy_without_thermal_terms_by_ωB97M-V_kJ_per_mol": -89.8, "centre": "Si6", "centre's_charge": 1.94, "centre's_neighbours": [{"atoms": "Si6–N9", "group": "NH₂(Si), which leaves", "length_ang": 2.436, "bond_order": 0.2, "charge": -0.97, "hydrogen_bonds_accepted": 0}, {"atoms": "Si6–O5", "group": "O(Si)", "length_ang": 1.614, "bond_order": 0.73, "charge": -1.02, "hydrogen_bonds_accepted": 0, "angle_from_the_leaving_atom": 85}, {"atoms": "Si6–O7", "group": "OH", "length_ang": 1.633, "bond_order": 0.77, "charge": -0.9, "hydrogen_bonds_accepted": 1, "angle_from_the_leaving_atom": 85}, {"atoms": "Si6–O8", "group": "OH", "length_ang": 1.657, "bond_order": 0.72, "charge": -0.87, "hydrogen_bonds_accepted": 1, "angle_from_the_leaving_atom": 77}, {"atoms": "Si6–F11", "group": "F", "length_ang": 1.653, "bond_order": 0.56, "charge": -0.62, "hydrogen_bonds_accepted": 0, "angle_from_the_leaving_atom": 174}]}, {"point": "the products' complex", "molecules": "Si₂H₅O₆F + SiH₅N + F⁻ + NH₄⁺ + 3 H₂O", "free_energy_at_25_C_kJ_per_mol": {"ωB97M-V": -33.6, "PBE0-D3(BJ)": -45.0, "r²SCAN-D4": -51.2, "LC-ωPBE-D3(BJ)": -31.9, "ωB97M-V in C-PCM": -38.0}, "energy_without_thermal_terms_by_ωB97M-V_kJ_per_mol": -109.4, "centre": "Si6", "centre's_charge": 2.0, "centre's_neighbours": [{"atoms": "Si6–N9", "group": "NH₂(Si), which leaves", "length_ang": 4.86, "bond_order": 0, "charge": -0.99, "hydrogen_bonds_accepted": 1}, {"atoms": "Si6–O5", "group": "O(Si)", "length_ang": 1.615, "bond_order": 0.73, "charge": -1.03, "hydrogen_bonds_accepted": 0}, {"atoms": "Si6–O7", "group": "OH", "length_ang": 1.61, "bond_order": 0.81, "charge": -0.96, "hydrogen_bonds_accepted": 0}, {"atoms": "Si6–O8", "group": "OH", "length_ang": 1.621, "bond_order": 0.77, "charge": -0.92, "hydrogen_bonds_accepted": 1}, {"atoms": "Si6–F12", "group": "F", "length_ang": 1.612, "bond_order": 0.62, "charge": -0.59, "hydrogen_bonds_accepted": 0}]}], "barrier": {"at_25_C_kJ_per_mol": {"ωB97M-V": 43.0, "PBE0-D3(BJ)": 40.9, "r²SCAN-D4": 31.2, "LC-ωPBE-D3(BJ)": 44.1, "ωB97M-V in C-PCM": 47.9}, "range_over_the_methods_kJ_per_mol": 16.7, "that_range_as_percent_of_ωB97M-V's_barrier": 39, "by_ωB97M-V_it_runs": "from the separate reactants to saddle 1", "its_parts_by_ωB97M-V_kJ_per_mol": {"energy_in_a_vacuum": -46.1, "the_continuum": -1.8, "zero_point_energy": 25.7, "thermal_enthalpy": -7.7, "minus_T_times_entropy": 72.9}, "the_same_rise_by_the_structures'_B3LYP-D4_kJ_per_mol": 31.6}, "rates": [{"celsius": 25, "barrier_by_ωB97M-V_kJ_per_mol": 43.0, "log10_of_the_rate_per_second_with_1_mol_per_L_of_etchant_with_its_parts_together": {"ωB97M-V": 5.3, "PBE0-D3(BJ)": 5.6, "r²SCAN-D4": 7.3, "LC-ωPBE-D3(BJ)": 5.1, "ωB97M-V in C-PCM": 4.4}}, {"celsius": 80, "barrier_by_ωB97M-V_kJ_per_mol": 56.3, "log10_of_the_rate_per_second_with_1_mol_per_L_of_etchant_with_its_parts_together": {"ωB97M-V": 4.5, "PBE0-D3(BJ)": 4.9, "r²SCAN-D4": 6.3, "LC-ωPBE-D3(BJ)": 4.4, "ωB97M-V in C-PCM": 3.8}}], "net_reaction": {"about": "That bond's reaction with the neutral reagent, between separate molecules in the continuum with no explicit water, each at 1 mol/L but for water, which is pure. Against eight measured equilibria, ωB97M-V's net reactions are 28 kJ/mol (109%) too favourable for the four in which HF replaces a borate's OH, and 6 (47%) off on average for the rest. Against the NBS tables (Wagman et al., J. Phys. Chem. Ref. Data 11, Suppl. 2, 1982), ωB97M-V in SMD hydrates a lone HF 14 kJ/mol (43%) too weakly, and a water 4 kJ/mol (16%) too strongly, which by itself makes the side with HF too high.", "smiles": "F + O[Si](O)(O)O[Si](O)(O)N[SiH3] >> N[SiH3] + O[Si](O)(O)O[Si](O)(O)F", "free_energy_at_25_C_kJ_per_mol": {"ωB97M-V": -68.6, "PBE0-D3(BJ)": -64.0, "r²SCAN-D4": -74.2, "LC-ωPBE-D3(BJ)": -61.9, "CCSD(T)": -69.9, "ωB97M-V in C-PCM": -72.2}, "energy_without_thermal_terms_by_ωB97M-V_kJ_per_mol": -58.9}, "other_saddles_or_held_points": {"about": "These are the structures' own B3LYP-D4 energies, with no thermal terms, above the reactants' complex. None is on the paths above.", "list": [{"between": ["intermediate 1", "an adduct"], "is_a_saddle": true, "energy_kJ_per_mol": 44.1, "changing_bonds_ang": ["N–H 1.32", "O–H 1.21"]}, {"between": ["the reactants' complex", "an adduct"], "is_a_saddle": true, "energy_kJ_per_mol": 44.3, "changing_bonds_ang": ["Si–F 2.35"]}]}, "starts_in_the_search": 10451, "series": ["Si(OH)₂R–NHSiH₃, in which what changes is the group R on the centre", "Si(OSi(OH)₃)(OH)₂–NHSiH₃ with each etchant"], "structures_ang": {"the separate cluster": ["O -2.575 -1.842 -0.080", "Si -1.360 -1.075 -0.852", "O -0.640 -1.980 -2.007", "O -1.985 0.238 -1.595", "O -0.277 -0.688 0.290", "Si 0.190 0.273 1.528", "O 0.645 -0.624 2.820", "O -1.072 1.108 2.158", "N 1.421 1.245 0.867", "Si 2.025 1.239 -0.762", "H -3.312 -2.202 -0.596", "H -0.121 -2.755 -1.745", "H -1.404 0.783 -2.149", "H 1.427 -1.189 2.734", "H -1.462 1.815 1.622", "H 1.875 1.906 1.500", "H 2.972 2.371 -0.892", "H 2.731 -0.025 -1.098", "H 0.921 1.402 -1.743"], "the reactants' complex": ["O -2.010 0.666 -1.644", "Si -1.667 -0.486 -0.546", "O -2.627 -0.283 0.757", "O -1.898 -1.999 -1.153", "O -0.108 -0.399 -0.132", "Si 1.312 -0.762 0.582", "O 1.719 -2.287 0.165", "O 2.411 0.347 0.115", "N 1.164 -0.691 2.301", "Si 0.597 -1.983 3.331", "F -0.038 0.997 -3.328", "F 1.047 -0.970 -3.902", "N -0.653 3.101 0.291", "O 0.543 -3.022 -2.143", "O 1.363 2.233 -1.486", "O -1.048 1.233 2.404", "H -1.321 0.812 -2.346", "H -2.241 0.289 1.464", "H -2.711 -2.199 -1.642", "H 1.363 -2.611 -0.709", "H 2.096 1.063 -0.497", "H 1.838 -0.062 2.745", "H 1.638 -3.003 3.616", "H 0.143 -1.404 4.618", "H -0.539 -2.635 2.639", "H 0.553 -0.086 -3.644", "H -0.476 4.054 0.626", "H -1.534 3.093 -0.235", "H 0.124 2.802 -0.345", "H -0.737 2.454 1.106", "H 0.763 -2.330 -2.803", "H -0.371 -2.799 -1.869", "H 1.945 2.897 -1.884", "H 0.877 1.801 -2.238", "H -1.243 1.543 3.301", "H -0.276 0.624 2.486"], "saddle 1": ["O 0.540 2.643 -0.785", "Si -0.505 1.397 -0.739", "O -1.989 1.971 -0.412", "O -0.464 0.623 -2.179", "O -0.070 0.344 0.444", "Si 0.181 -1.184 0.908", "O -0.380 -2.350 -0.056", "O 0.335 -1.490 2.502", "N 2.008 -1.285 0.539", "Si 3.153 -0.303 1.560", "F -1.714 -1.589 -2.067", "F -2.047 -1.019 1.739", "N -3.683 -1.070 -0.342", "O -2.686 1.457 2.109", "O 3.148 2.175 -1.507", "O 2.231 -0.397 -2.145", "H 1.483 2.485 -1.029", "H -2.319 1.856 0.524", "H -0.984 -0.241 -2.228", "H -0.915 -2.103 -0.877", "H -0.533 -1.467 2.943", "H 2.297 -2.273 0.567", "H 4.382 -0.125 0.762", "H 2.492 0.985 1.833", "H 3.407 -1.078 2.788", "H 3.461 2.757 -2.218", "H -3.028 -1.285 -1.137", "H -4.423 -1.776 -0.290", "H -3.108 -1.071 0.547", "H -4.109 -0.149 -0.480", "H -2.459 0.484 2.051", "H -3.634 1.491 2.305", "H 2.125 -1.006 -0.471", "H 3.804 2.267 -0.798", "H 2.690 0.460 -2.006", "H 1.312 -0.132 -2.356"], "intermediate 1": ["O 1.287 -1.088 2.292", "Si 0.343 -1.767 1.159", "O -0.251 -3.125 1.856", "O 1.184 -2.187 -0.185", "O -0.890 -0.796 0.739", "Si -1.677 0.233 -0.273", "O -0.872 1.609 -0.719", "O -3.146 -0.216 -0.916", "N -0.931 -0.749 -1.882", "Si -1.516 -2.432 -2.151", "F -2.437 1.061 1.022", "F 2.810 0.753 1.393", "N 0.802 2.489 1.459", "O 2.760 -0.131 -1.001", "O -1.098 1.487 3.386", "O 1.178 1.544 -2.471", "H 1.917 -0.364 1.992", "H -0.990 -3.574 1.420", "H 1.816 -1.517 -0.554", "H -0.173 1.578 -1.421", "H -3.913 0.063 -0.394", "H 0.092 -0.749 -1.826", "H -1.815 -3.059 -0.851", "H -2.722 -2.345 -2.997", "H -0.451 -3.180 -2.854", "H 1.085 3.471 1.500", "H -1.154 -0.184 -2.710", "H 1.649 1.859 1.430", "H 0.219 2.320 0.616", "H 0.222 2.252 2.289", "H 3.652 -0.334 -1.322", "H 2.875 0.264 -0.082", "H -1.689 1.298 2.628", "H -1.586 2.121 3.932", "H 1.592 2.418 -2.524", "H 1.826 0.978 -1.980"], "saddle 2": ["O 1.433 -1.332 2.825", "Si 0.527 -1.715 1.526", "O -0.346 -3.043 1.883", "O 1.451 -2.038 0.212", "O -0.476 -0.471 1.206", "Si -1.483 0.509 0.411", "O -0.789 1.800 -0.309", "O -2.896 -0.176 -0.119", "N -0.768 -0.714 -1.570", "Si -1.658 -0.314 -3.036", "F -2.124 1.347 1.684", "F 2.686 0.821 2.159", "N 1.021 2.805 1.771", "O 2.950 0.187 -0.317", "O -2.636 -2.998 0.378", "O 1.268 1.543 -1.978", "H 1.972 -0.498 2.681", "H -1.192 -3.122 1.372", "H 2.045 -1.307 -0.090", "H -0.072 1.684 -0.993", "H -3.688 0.108 0.366", "H -0.896 -1.693 -1.302", "H -2.886 -1.137 -3.061", "H -2.005 1.124 -3.030", "H -0.854 -0.599 -4.252", "H 0.474 2.993 2.618", "H 0.240 -0.570 -1.648", "H 0.373 2.573 0.995", "H 1.693 1.994 1.946", "H 1.550 3.649 1.529", "H 3.881 0.078 -0.560", "H 2.942 0.487 0.641", "H -2.507 -3.440 -0.475", "H -2.813 -2.061 0.149", "H 1.632 2.410 -2.212", "H 1.951 1.115 -1.403"], "the products' complex": ["O -0.223 1.628 -2.782", "Si -0.133 0.015 -2.639", "O -0.230 -0.712 -4.102", "O -1.380 -0.623 -1.811", "O 1.287 -0.394 -1.930", "Si 2.384 -0.235 -0.755", "O 2.891 1.280 -0.557", "O 1.867 -0.832 0.661", "N -2.261 0.601 0.407", "Si -2.334 -0.526 1.742", "F 1.183 3.011 -1.181", "F 3.657 -1.104 -1.226", "N 1.260 1.127 2.592", "O -1.235 -3.231 -0.983", "O -0.251 2.790 0.961", "O 0.787 -3.205 0.814", "H 0.325 2.209 -2.168", "H 0.446 -0.508 -4.765", "H -1.706 -0.143 -0.969", "H 2.247 2.026 -0.802", "H 1.442 -1.746 0.723", "H -3.167 0.977 0.117", "H -2.942 0.043 2.975", "H -0.949 -0.946 2.048", "H -3.144 -1.694 1.319", "H 0.013 -3.238 0.190", "H -1.629 1.400 0.565", "H 0.727 0.796 3.403", "H 2.121 1.577 2.920", "H 0.685 1.815 2.041", "H -2.093 -3.448 -0.588", "H -1.329 -2.302 -1.305", "H -0.509 3.666 1.282", "H 0.288 2.946 0.134", "H 1.499 0.322 1.972", "H 0.410 -3.342 1.696"]}, "run_times": ["search by a learned potential (OrbMol-v2) plus a model of solvation (36 atoms): 854 s on 32 vCPUs (AMD EPYC).", "convergence of saddles, with the descents to their ends, by B3LYP-D4 in C-PCM water, in PySCF, 4 runs (36 atoms): 1,020 to 1,372 s each on 16 vCPUs (AMD EPYC).", "relaxation of the lowest candidates by B3LYP-D4 in C-PCM water, in PySCF, 4 runs (36 atoms): 307 to 1,700 s each on 16 vCPUs (AMD EPYC).", "vibrations by B3LYP-D4 in C-PCM water, in PySCF, 6 runs (36 atoms): 1,163 to 1,788 s each on 32 vCPUs (AMD EPYC, Intel Xeon).", "def2-TZVPD single points in PySCF, in four functionals in SMD water, and in ωB97M-V also in C-PCM and a vacuum, 8 runs (36 atoms): 853 to 1,544 s each on 8 vCPUs (AMD EPYC, Intel Xeon).", "search by a learned potential (OrbMol-v2) plus a model of solvation, 3 runs (14 to 19 atoms): 110 to 483 s each on 16 vCPUs (AMD EPYC, Intel Xeon).", "relaxation of the lowest candidates by B3LYP-D4 in C-PCM water, in PySCF, 2 runs (14 to 19 atoms): 283 to 333 s each on 8 vCPUs (AMD EPYC).", "vibrations by B3LYP-D4 in C-PCM water, in PySCF, 3 runs (14 to 19 atoms): 161 to 496 s each on 16 vCPUs (AMD EPYC).", "relaxation of the lowest candidates by B3LYP-D4 in C-PCM water, in PySCF, 3 runs (2 to 17 atoms): 12 to 150 s each on 4 vCPUs (AMD EPYC).", "search by a learned potential (OrbMol-v2) plus a model of solvation, 2 runs (2 to 7 atoms): 11 to 22 s each on 4 vCPUs (AMD EPYC).", "vibrations by B3LYP-D4 in C-PCM water, in PySCF, 2 runs (2 to 7 atoms): 7 to 32 s each on 4 vCPUs (AMD EPYC).", "def2-TZVPD single points in PySCF, in four functionals in SMD water, and in ωB97M-V also in C-PCM and a vacuum, 5 runs (2 to 19 atoms): 11 to 468 s each on 4 vCPUs (AMD EPYC)."]}